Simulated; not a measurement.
{"material": "amorphous SiO₂/largely crystalline HfO₂ with an oxide layer of Zr", "family": "dipole layers between amorphous silica and largely crystalline hafnia", "design": {"dopant": "Zr", "codopant": null, "share": 50}, "added_cations_1e14_per_cm2": {"Zr": 7.26}, "method": "Learned potentials made this structure. NEP89 quenched the two films, and PET-MAD relaxed them, and then, with every mass set to 25 u, melted the middle of the stack at 5000 K, held it at 3200 K for 4.5 ps, cooled it to 1400 K in 9 ps and then to 100 K, and relaxed it. r²SCAN at 500 eV (PAW, Γ point, dipole correction) then relaxed it for up to 12 steps, towards 0.12 eV/Å. Atoms tagged 0 stayed where the potentials put them, and those tagged 2 moved as one body. The undoped stacks' and crystalline oxides' values were calculated beforehand in the DFT code, with the same PAW files. A threshold shift is the vacuum step of a blank, which is the same stack with a layer of HfO₂, less this stack's.", "check_against_measurements": "This method missed its check: for six elements, differences between mean shifts were 0.32 V off, where 0.25 was allowed and predicting no change gives 0.44. That supports a large change's direction, and not its size. The other quantities are unchecked. No measured shift was compared for Zr.", "limits": "There is no silicon channel, gate metal or fixed charge, and the layer was put at the interface by hand. The potentials have no explicit long-range electrostatics. PET-MAD's energies favour large dipoles more than r²SCAN's do, so it probably exaggerates differences between layers. The slab's free faces can set its gap. The melt's height is fixed by an assumed volume for each oxide, which the added thickness mostly repeats.", "note": "This is one small glass. Its step scatters from glass to glass by 0.6 to 1.2 V, depending on the layer, so only the mean of many is a prediction. A state's shares are as the DFT code divides it among the atoms, and another division would give other shares.", "zero_of_the_shifts": "The blank only adds HfO₂ to HfO₂, which should shift nothing, yet its vacuum step lies 0.26 ± 0.05 V from that of the stack with no layer, for an unknown cause. So the zero of these shifts is unsure by about that much, and those from the blank were mostly more negative than the measured ones. This layer's mean shift is negative from the blank and positive from the stack with no layer, so the calculation doesn't show which way it moves a threshold.", "threshold_shift_of_all_cells_V": {"mean": -0.075, "standard_error": 0.065, "cells": 125, "mean_from_the_stack_with_no_layer": 0.199}, "r2SCAN": {"vacuum_step_hafnia_less_silica_eV": -1.775, "slab_gap_eV": 3.922, "highest_filled_state_shares": {"Si": 0.0, "O": 0.95, "Hf": 0.02, "Zr": 0.03}, "lowest_empty_state_shares": {"Si": 0.01, "O": 0.45, "Hf": 0.31, "Zr": 0.23}, "threshold_shift_V": -0.142, "largest_force_left_eV_per_angstrom": 0.128, "dopants": {"Zr": {"effective_coordination_number": 4.68, "oxygen_bond_angstrom": 2.035, "share_of_its_oxygens_on_Si": 0.39, "share_of_its_oxygens_on_Hf": 0.58}}, "Si_O_Si_bridges": 42, "oxygens_on_one_Si": 12, "O_O_bonds": 0}, "structure_from_the_learned_potentials": {"cell_angstrom": [10.5, 10.5, 29.0], "elements": "Si Si O O Si O Si O O O O O Si O O O Si O O O O Si O O Si O O O O O Si O O O O O O Si O O Si O O O Si O O O O O O Si O Si O O O Si O Si Si O Si Si Si Si Si O Si O Si O O O O Hf O Hf O O Hf O O Hf Hf Hf O Hf Hf O Hf O O O O O O O O Hf Hf O O O Hf Hf O Hf O O O O O Hf O O Hf Hf O O O Hf O O O O O Hf O O O Hf Hf O O O O Hf Hf Hf O O O O Zr O O O O O O O Zr O O O Zr O O O Zr O Zr Zr Zr Zr O O", "tags": "111011001010100101001111001110011000111011100111001000000111101000000110222122221111121121111222212122212212221121122211112111211122212211212121111111111111111111111111", "positions_angstrom": [[9.732, 8.017, 11.496], [0.359, 2.629, 11.71], [9.346, 7.595, 9.984], [8.092, 8.083, 7.682], [0.084, 2.356, 8.905], [7.936, 5.201, 11.387], [3.524, 4.917, 7.707], [3.116, 3.634, 6.763], [1.679, 9.536, 9.931], [4.098, 6.416, 5.216], [3.856, 3.124, 11.149], [0.769, 2.7, 5.786], [6.151, 7.004, 14.745], [2.774, 8.664, 6.186], [2.64, 6.227, 7.348], [7.595, 1.718, 9.733], [5.498, 5.743, 5.848], [0.071, 3.274, 10.226], [1.29, 6.825, 5.26], [4.812, 10.078, 5.78], [3.94, 8.142, 9.811], [4.328, 4.521, 10.478], [1.136, 3.747, 12.557], [3.757, 0.258, 10.764], [6.309, 0.128, 5.974], [5.06, 5.32, 7.354], [6.607, 5.851, 13.689], [4.143, 5.868, 11.371], [3.316, 4.643, 9.243], [6.863, 2.955, 7.417], [2.055, 2.389, 6.743], [5.126, 1.875, 9.213], [4.532, 8.355, 12.247], [10.346, 6.828, 7.601], [1.585, 2.335, 8.301], [8.13, 5.674, 8.695], [4.645, 6.614, 15.18], [7.715, 9.12, 13.373], [1.177, 1.226, 11.473], [6.619, 6.899, 5.792], [0.568, 0.035, 10.542], [10.26, 0.805, 9.341], [6.259, 7.014, 10.392], [3.594, 10.123, 8.215], [2.75, 7.057, 5.955], [0.349, 7.012, 12.061], [5.903, 4.48, 9.981], [9.146, 5.081, 13.728], [6.418, 1.572, 5.215], [9.166, 7.465, 5.36], [10.113, 9.592, 11.432], [3.431, 10.082, 6.608], [10.021, 4.987, 5.849], [7.791, 7.989, 6.074], [2.642, 0.963, 6.244], [6.151, 4.342, 5.24], [6.517, 0.387, 7.559], [4.748, 7.371, 11.01], [8.453, 7.951, 12.52], [3.273, 9.61, 9.688], [4.561, 1.689, 10.737], [9.66, 3.036, 7.77], [7.08, 5.621, 10.046], [9.029, 7.041, 8.521], [10.364, 6.546, 5.99], [6.956, 3.012, 5.784], [6.589, 1.735, 8.444], [8.534, 3.008, 5.387], [9.867, 3.431, 6.195], [1.842, 5.209, 17.897], [7.733, 4.898, 12.99], [7.341, 9.453, 5.521], [6.176, 7.346, 23.779], [8.568, 9.095, 21.772], [3.369, 0.345, 23.727], [5.94, 3.946, 18.246], [5.847, 2.096, 21.968], [9.985, 0.342, 22.257], [6.176, 0.346, 23.78], [3.319, 9.097, 21.77], [0.711, 7.045, 18.154], [6.758, 2.04, 18.197], [10.343, 7.82, 16.393], [3.101, 2.073, 19.603], [0.465, 3.779, 18.613], [7.32, 9.095, 23.357], [4.441, 5.616, 17.976], [8.261, 2.072, 19.662], [4.734, 7.346, 22.253], [4.52, 3.758, 19.892], [2.926, 9.039, 19.662], [1.948, 3.82, 20.028], [1.328, 9.075, 18.291], [5.847, 5.595, 21.967], [3.318, 2.097, 21.77], [0.927, 0.342, 23.783], [3.318, 5.599, 21.77], [5.316, 1.41, 15.421], [8.617, 3.847, 23.731], [8.398, 5.674, 19.657], [2.072, 5.593, 23.358], [6.176, 3.847, 23.781], [0.597, 9.094, 21.97], [6.933, 9.058, 17.921], [7.321, 5.595, 23.358], [2.072, 2.093, 23.357], [9.738, 0.352, 20.127], [7.321, 2.095, 23.358], [0.926, 3.844, 23.785], [3.367, 3.845, 23.726], [7.208, 7.47, 19.92], [4.513, 7.197, 20.115], [8.568, 2.097, 21.773], [5.757, 7.358, 18.502], [1.949, 0.397, 19.801], [3.368, 7.346, 23.729], [9.984, 7.343, 22.258], [4.735, 3.847, 22.253], [4.475, 0.41, 20.127], [9.723, 3.867, 20.191], [4.406, 9.03, 18.315], [3.171, 5.47, 19.637], [0.596, 5.594, 21.971], [3.664, 9.791, 15.679], [9.762, 7.458, 19.854], [5.594, 1.551, 11.952], [0.596, 2.094, 21.973], [3.216, 1.387, 15.884], [2.007, 7.151, 19.762], [6.194, 3.996, 16.237], [0.928, 7.343, 23.782], [2.073, 9.092, 23.357], [9.984, 3.843, 22.258], [1.34, 0.374, 16.33], [8.617, 7.346, 23.732], [8.617, 0.344, 23.73], [7.115, 7.176, 16.041], [8.398, 9.193, 19.654], [4.736, 0.347, 22.255], [0.495, 0.5, 18.303], [5.846, 9.096, 21.967], [7.152, 0.284, 19.923], [8.568, 5.598, 21.773], [6.957, 5.7, 18.227], [5.666, 0.289, 18.465], [9.809, 5.476, 18.167], [9.671, 2.188, 18.198], [2.43, 7.349, 16.839], [9.298, 9.803, 17.872], [1.677, 5.711, 14.813], [9.423, 2.26, 12.332], [7.505, 10.403, 12.477], [7.598, 1.715, 11.74], [2.087, 8.859, 13.875], [3.167, 1.105, 13.902], [6.317, 8.503, 14.028], [0.525, 5.461, 13.279], [1.712, 2.258, 18.014], [7.289, 3.879, 19.815], [7.053, 3.403, 13.161], [8.513, 8.625, 16.386], [3.554, 3.51, 15.519], [1.751, 8.934, 15.817], [5.489, 3.137, 14.702], [3.173, 5.572, 16.089], [3.799, 9.75, 13.609], [4.161, 1.616, 17.863], [8.602, 9.53, 14.685]]}, "structure_after_r2SCAN": {"cell_angstrom": [10.5, 10.5, 29.0], "elements": "Si Si O O Si O Si O O O O O Si O O O Si O O O O Si O O Si O O O O O Si O O O O O O Si O O Si O O O Si O O O O O O Si O Si O O O Si O Si Si O Si Si Si Si Si O Si O Si O O O O Hf O Hf O O Hf O O Hf Hf Hf O Hf Hf O Hf O O O O O O O O Hf Hf O O O Hf Hf O Hf O O O O O Hf O O Hf Hf O O O Hf O O O O O Hf O O O Hf Hf O O O O Hf Hf Hf O O O O Zr O O O O O O O Zr O O O Zr O O O Zr O Zr Zr Zr Zr O O", "tags": "111011001010100101001111001110011000111011100111001000000111101000000110222122221111121121111222212122212212221121122211112111211122212211212121111111111111111111111111", "positions_angstrom": [[9.879, 7.997, 11.451], [0.486, 2.587, 11.643], [9.451, 7.587, 9.956], [8.092, 8.083, 7.682], [0.082, 2.327, 8.884], [8.155, 5.112, 11.273], [3.524, 4.917, 7.707], [3.116, 3.634, 6.763], [1.779, 9.496, 9.93], [4.098, 6.416, 5.216], [3.982, 3.14, 11.216], [0.769, 2.7, 5.786], [6.507, 6.849, 14.662], [2.774, 8.664, 6.186], [2.64, 6.227, 7.348], [7.654, 1.674, 9.689], [5.498, 5.743, 5.848], [0.047, 3.238, 10.206], [1.29, 6.825, 5.26], [4.812, 10.078, 5.78], [4.061, 8.155, 9.843], [4.41, 4.532, 10.489], [1.319, 3.718, 12.408], [3.89, 0.249, 10.773], [6.309, 0.128, 5.974], [5.06, 5.32, 7.354], [6.969, 5.842, 13.501], [4.267, 5.911, 11.353], [3.382, 4.623, 9.258], [6.863, 2.955, 7.417], [2.055, 2.389, 6.743], [5.174, 1.892, 9.26], [5.07, 8.41, 12.163], [10.346, 6.828, 7.601], [1.585, 2.335, 8.301], [8.13, 5.674, 8.695], [5.03, 6.398, 15.046], [7.967, 9.069, 13.395], [1.334, 1.222, 11.357], [6.619, 6.899, 5.792], [0.671, 0.012, 10.496], [10.304, 0.761, 9.318], [6.412, 6.967, 10.321], [3.594, 10.123, 8.215], [2.75, 7.057, 5.955], [0.524, 7.035, 12.042], [5.981, 4.437, 10.011], [9.454, 4.977, 13.607], [6.418, 1.572, 5.215], [9.166, 7.465, 5.36], [10.22, 9.589, 11.418], [3.431, 10.082, 6.608], [10.021, 4.987, 5.849], [7.791, 7.989, 6.074], [2.642, 0.963, 6.244], [6.151, 4.342, 5.24], [6.517, 0.387, 7.559], [4.957, 7.381, 10.969], [8.583, 7.916, 12.442], [3.372, 9.609, 9.707], [4.657, 1.694, 10.798], [9.66, 3.036, 7.77], [7.174, 5.553, 10.037], [9.029, 7.041, 8.521], [10.364, 6.546, 5.99], [6.956, 3.012, 5.784], [6.589, 1.735, 8.444], [8.534, 3.008, 5.387], [9.867, 3.431, 6.195], [2.481, 4.772, 17.674], [8.031, 4.807, 12.87], [7.341, 9.453, 5.521], [6.912, 6.869, 23.523], [9.304, 8.618, 21.516], [4.104, -0.132, 23.47], [6.581, 3.417, 17.927], [6.583, 1.619, 21.712], [10.721, -0.135, 22.001], [6.911, -0.131, 23.523], [4.054, 8.62, 21.514], [1.331, 6.609, 17.952], [7.498, 1.542, 17.907], [10.894, 7.387, 16.171], [3.814, 1.637, 19.374], [1.14, 3.324, 18.365], [8.055, 8.618, 23.1], [5.081, 5.155, 17.688], [8.945, 1.605, 19.416], [5.47, 6.869, 21.996], [5.224, 3.313, 19.653], [3.606, 8.569, 19.41], [2.637, 3.345, 19.763], [1.96, 8.631, 18.112], [6.583, 5.118, 21.711], [4.054, 1.62, 21.514], [1.662, -0.134, 23.526], [4.054, 5.122, 21.514], [5.74, 0.828, 14.978], [9.352, 3.37, 23.475], [9.043, 5.165, 19.395], [2.807, 5.116, 23.101], [6.911, 3.37, 23.525], [1.332, 8.617, 21.713], [7.6, 8.644, 17.741], [8.056, 5.118, 23.101], [2.807, 1.616, 23.101], [10.427, -0.125, 19.898], [8.056, 1.618, 23.102], [1.662, 3.367, 23.529], [4.102, 3.369, 23.469], [7.902, 6.966, 19.603], [5.228, 6.691, 19.844], [9.304, 1.62, 21.517], [6.446, 6.867, 18.173], [2.666, -0.037, 19.541], [4.104, 6.869, 23.472], [10.719, 6.866, 22.001], [5.47, 3.37, 21.997], [5.18, -0.025, 19.879], [10.419, 3.394, 19.943], [5.088, 8.565, 18.09], [3.876, 5.027, 19.382], [1.332, 5.117, 21.714], [4.126, 9.557, 15.738], [10.448, 6.988, 19.637], [5.735, 1.547, 12.004], [1.331, 1.617, 21.716], [3.555, 1.06, 15.891], [2.692, 6.688, 19.524], [6.658, 3.402, 15.922], [1.663, 6.866, 23.526], [2.808, 8.615, 23.1], [10.719, 3.366, 22.002], [1.73, -0.055, 16.125], [9.353, 6.869, 23.476], [9.353, -0.133, 23.474], [7.489, 6.868, 15.962], [9.051, 8.716, 19.44], [5.471, -0.13, 21.998], [1.132, 0.029, 18.117], [6.582, 8.62, 21.71], [7.832, -0.168, 19.708], [9.304, 5.121, 21.516], [7.615, 5.162, 17.942], [6.352, -0.156, 18.234], [10.46, 4.999, 17.928], [10.367, 1.729, 17.975], [2.991, 6.949, 16.686], [9.944, 9.333, 17.678], [2.116, 5.439, 14.657], [9.605, 2.128, 12.328], [7.632, 10.401, 12.613], [7.796, 1.635, 11.679], [2.809, 8.571, 13.761], [3.431, 0.871, 13.901], [6.615, 8.44, 14.15], [0.834, 5.43, 13.197], [2.424, 1.8, 17.709], [7.96, 3.378, 19.548], [7.326, 3.324, 13.005], [9.087, 8.232, 16.204], [4.007, 3.138, 15.387], [2.328, 8.534, 15.626], [5.787, 2.622, 14.39], [3.669, 5.184, 15.879], [4.47, 9.696, 13.658], [4.909, 1.303, 17.642], [9.018, 9.324, 14.618]]}, "run_times": ["melt and quench of 2 cells with the learned potential PET-MAD, 64 runs (168 atoms): 2,068 to 5,684 s each on 4 vCPUs (AMD EPYC, Intel Xeon).", "r²SCAN relaxation, 127 runs (168 atoms): 86 to 1,013 s each on 16 vCPUs (AMD EPYC, Intel Xeon).", "HSE06 single point, 4 runs (168 atoms): 453 to 601 s each on 16 vCPUs (AMD EPYC)."]}